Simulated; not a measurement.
{"formula": "RbNdTe2", "space_group": "R-3m", "property": "lattice thermal conductivity", "of": {"temperature_K": 600}, "method": {"name": "the phonons' Boltzmann equation with three-phonon, four-phonon and isotope scattering, and wave-like tunnelling between branches, on forces from r²SCAN+rVV10", "program": "Our DFT code, phono3py 4.13 and FourPhonon 1.3, with our own scripts for the force constants", "known_error": "In our tests near 300 K, some in PBEsol, crystals that were too anharmonic for this method or had imaginary modes came out at 0.3 to 4 times the measured value."}, "notes": ["The 4f levels of Nd, which scatter phonons and hold heat in a real crystal, are left out.", "Wavevectors q are in the reciprocal axes of the conventional cell.", "Our tests of these vibrations against measurement had no crystal with a partly filled 4f shell in the core.", "The values leave out spin–orbit coupling.", "The remaining notes are on the crystal's structure and ground state.", "Nd is calculated as trivalent, with its 4f electrons held in the core, so their moment and levels are left out. Its PAW file is pslibrary's, regenerated with an added f projector that was set by agreement with VASP.", "The gap in r²SCAN+rVV10 is typically 20 to 30% too narrow, by our tests.", "With spin–orbit coupling a gap in r²SCAN+rVV10 is usually too narrow, so it needn't be nearer the real one than the gap without.", "The ground state's values with spin–orbit coupling are our DFT code's without it, plus the changes that VASP finds in r²SCAN, since our DFT code can't add it with our PAW files that hold 4f electrons in the core."], "caution": "Some of these results are doubtful; see the notes after them.", "structure": {"cell": {"a": 4.608, "c": 25.35}, "sites": [["Rb", "3a", 0, 0, 0], ["Nd", "3b", 0, 0, 0.5], ["Te", "6c", 0, 0, 0.2361]], "relaxed_in": "r²SCAN+rVV10", "starting_structure": "a measured one from the Crystallography Open Database"}, "values": {"conductivity_W_per_m_K": null}, "ground_state": {"method": "r²SCAN+rVV10", "program": "our DFT code", "energy_above_hull_meV_per_atom": 0, "magnetic_order_without_4f_moments": "none"}, "notes_on_the_results": {"notes": ["The conductivity isn't settled, since in displacements as large as thermal motion's at 600 K the cubic forces are 32.6% of the harmonic ones, and we trust force constants of the lattice at rest only up to 30%. Its phonons' widths are on average 3.5% of their frequencies. The fitted force constants give no imaginary phonon.", "The solution itself came to 1.22 W/(m K), as a mean over directions. That and the figures below may be far off, and count as no values. In our tests, crystals that were too anharmonic mostly came out at 0.4 to 0.9 times their measured conductivities, but CuI at 4 times. The force constants were fitted to the forces in 108 randomly displaced supercells, with Born charges found by perturbation theory in our DFT code with r²SCAN.", "By direction, the solution came to 1.36 W/(m K) in the plane of a and b, and 0.94 along c.", "The heat capacity is 1.06 MJ/(m³ K). In displacements as large as classical thermal motion's, the cubic forces are 33% of the harmonic ones. The strongest bonds set that figure, which says little of a loosely held atom. Over all the modes, most of which carry little heat, the phonons' widths are on average 3.5% of their frequencies, and would be 2.3% without four-phonon scattering. Four-phonon collisions make 19% of the scattering of those that carry the heat.", "Half of the heat is carried by phonons below 46 cm⁻¹, and nine tenths below 88, in a spectrum that reaches 161. Half is carried by free paths of over 7.6 nm, in modes that hold 6.5% of the heat capacity. Half is carried by phonons that are faster than 1.5 km/s, and half by those that live longer than 4.8 ps. These medians follow whichever modes still carry the heat, so more scattering can raise them.", "By frequency, in steps of 20 cm⁻¹ from zero, the shares of the heat are 15, 24, 31, 15, 7 and 3%, with 4% above 120. By branch, counted from the lowest at each wavevector, the first 6 carry 26, 28, 22, 5, 7 and 5%, and the other 6 together 8%.", "These are the 8 modes with the largest shares of the heat on this mesh of 3,969 wavevectors, each with its number of equivalent wavevectors, its frequency, speed and lifetime, and their joint share: branch 2 at q = (1/21, 0, 1/3), ×6, 10 cm⁻¹, 1.9 km/s, 81 ps, 1.8%; branch 1 at q = (0, 1/21, 1/3), ×6, 10 cm⁻¹, 1.8 km/s, 90 ps, 1.8%; branch 3 at q = (1/21, 0, 0), ×6, 13 cm⁻¹, 3.5 km/s, 19 ps, 1.4%; branch 2 at q = (1/21, 0, 0), ×6, 8 cm⁻¹, 2.1 km/s, 49 ps, 1.4%; branch 1 at q = (1/21, 0, 1/3), ×6, 10 cm⁻¹, 1.6 km/s, 66 ps, 1.0%; branch 3 at q = (0, 0, 1/3), ×2, 13 cm⁻¹, 2.9 km/s, 41 ps, 0.9%; branch 1 at q = (1/21, 0, 0), ×6, 7 cm⁻¹, 2.1 km/s, 29 ps, 0.8%; branch 2 at q = (1/21, 1/21, 1/3), ×12, 16 cm⁻¹, 2.2 km/s, 16 ps, 0.7%. The modes nearest Γ also stand for the longer waves that the mesh misses, so their shares, and those of the lowest frequencies, depend on the mesh. The four-phonon rates are sampled at random, so the lifetime and share of a mode that is scattered mostly that way can be far off.", "It would be 30% higher without four-phonon scattering, 1% higher with one isotope of each element, and 3% lower by relaxation times, which treat every collision as resisting the flow. Tunnelling between modes gives 9% of it, or 0.11 W/(m K), which is left out of the shares of the heat above. Our own correction for the longest sound waves, which phono3py's mesh samples poorly, gives 4% of the conductivity. In grains of 100 nm, whose walls scatter every phonon, it is 1.08 W/(m K), or 89% as much. That includes 0.11 W/(m K) of tunnelling, which was calculated again with the walls' scattering added to the modes' widths. Of the heat in those grains, tunnelling aside, half is carried below 49 cm⁻¹ and nine tenths below 91, and the lowest three branches carry 72%. With tunnelling, the conductivity within such a grain is 1.22 W/(m K) along a, 1.22 along b and 0.80 along c. Tunnelling isn't calculated again for the mean values without four-phonon scattering and with one isotope of each element, but is held at 0.11 W/(m K).", "By the fitted force constants, the lowest optical mode at Γ is 68 cm⁻¹, moving the atoms mostly perpendicular to c, with 78% of its kinetic energy on Rb and 19% on Nd; and the lowest mode of the waves that double the cell, at q = (0, 0, 3/2), is 30 cm⁻¹, moving the atoms mostly perpendicular to c, with 57% of its kinetic energy on Te and 43% on Nd. Under 40 cm⁻¹ the fit can be off by tens of cm⁻¹, and can hide a weak instability. A mode can be low because its atoms are heavy, so these shares needn't show which atom is held most loosely.", "A separate calculation of its harmonic spectrum, by frozen waves, found no imaginary mode at its own wavevectors.", "The remaining notes are on the crystal's structure and ground state.", "The ground state's band edges weren't searched for again with spin–orbit coupling, so its gap with that may be too wide."]}, "run_times": {"this_property": ["Drawing of randomly displaced supercells: 1 s on 4 vCPUs (AMD EPYC).", "Our DFT code, r²SCAN+rVV10 single point, 74 runs: from 13 s (16 atoms, 2×2×2 k-mesh) to 36 s (24 atoms, 2×2×2 k-mesh) on 4 vCPUs (AMD EPYC), summing to 30 min.", "Our DFT code, r²SCAN+rVV10 single point, 38 runs: from 13 s (28 atoms, 2×2×2 k-mesh) to 31 s (32 atoms, 18 k-points) on 16 vCPUs (AMD EPYC), summing to 11 min.", "Our DFT code, r²SCAN DFPT permittivity and Born charges with their ground state (4 atoms, 108 k-points, 864-point k-mesh for the field's response in a reduced basis, 1,176-point k-mesh for the sum of the electric susceptibility): 4.4 min on 4 vCPUs (AMD EPYC).", "phono3py and FourPhonon, phonon Boltzmann transport with three-phonon scattering and randomly sampled four-phonon processes, after a fit of force constants to given forces (4 atoms, 3,969 three-phonon q-points): 4.0 min on 16 vCPUs (Intel Xeon).", "Together these used 6.2 vCPU-hours."]}}